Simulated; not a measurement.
{"formula": "Ag2Al2SeS3", "space_group": "C2", "property": "point defect", "of": {"defect": "S vacancy", "site": ["S", "4c", 0.2508, 0.267, 0.7026]}, "method": {"name": "HSE06 supercell at one k-point, with the atoms held where r²SCAN left them after a search in PBEsol, and corrected for its size", "program": "VASP 6.6.1, with our DFT code for the band gap and the permittivities, and pydefect 0.10.1 for the correction", "known_error": "Seven anion vacancies' levels were 0.5 eV from measured ones on average."}, "notes": ["VASP then ran HSE06 on six of the defect's structures and on the perfect cell, with the atoms held. Those are the states that were stable in r²SCAN or might become so, and the hybrid hasn't tested any other charge. The valence-band top is the perfect cell's highest level, moved by r²SCAN's step from its k-point to the true top, and the gap of 2.9 eV is HSE06's by our DFT code.", "Only the nearest neighbours are listed, so longer bonds may be left out.", "The remaining notes are on the crystal's structure and ground state.", "r²SCAN puts Cu's and Ag's filled d levels too high, so such a compound's gap is typically 0.6 to 1.1 eV too narrow, and can close."], "caution": "Some of these results are doubtful; see the notes after them.", "structure": {"cell": {"a": 11.923, "b": 5.751, "c": 5.847, "beta": 118.53}, "sites": [["Ag", "4c", 0.1339, 0, 0.871], ["Al", "4c", 0.127, 0.5177, 0.3822], ["Se", "2a", 0, 0.2957, 0], ["S", "2b", 0, 0.7198, 0.5], ["S", "4c", 0.2508, 0.267, 0.7026]], "relaxed_in": "r²SCAN", "starting_structure": "a calculated one from the Open Quantum Materials Database"}, "values": {"host_band_gap_eV": 2.91, "stable_charges": [2, 0, -1], "transition_levels": [{"charges": "+2/0", "above_valence_band_eV": 1.01, "below_conduction_band_eV": 1.91}, {"charges": "0/-1", "above_valence_band_eV": 2.51, "below_conduction_band_eV": 0.41}]}, "ground_state": {"method": "r²SCAN", "program": "our DFT code", "energy_above_hull_meV_per_atom": 3, "magnetic_order": "none"}, "notes_on_the_results": {"notes": ["Charges from +2 to −4 were calculated, in a supercell of 48 atoms whose images lie 10.5 Å apart. There, at one mean-value k-point, away from Γ, VASP relaxed 21 defect structures with PBEsol, and then, with r²SCAN, the best at each charge that the defect held. A relaxation stops, often at its first step in the second functional, once it is predicted to gain under 4 meV more in the first or 8 meV in the second, and that gain is counted. One that runs out of steps may have up to 50 meV left. The size correction (after Kumagai and Oba) uses a static permittivity of 7.7 to 8.0 by axis. Of two sites it is on the one that is lowest at a charge of +2, by 0.11 eV in PBEsol. Its other charges were started only there, and on another site its levels may differ.", "As the Fermi level rises through the gap, the defect's charge goes from +2 to 0, then −1. (+2/0) lies 1.01 eV above the valence-band top and 1.91 eV below the conduction-band bottom. It takes more than one electron at once (negative U), and there the charge +1 lies 1.01 eV higher. (0/−1) lies 2.51 eV above the valence-band top and 0.41 eV below the conduction-band bottom.", "Counting from the valence-band top, the study from r²SCAN's energies, in the same gap, has (+2/0) at 0.90 eV; (0/−1) at 2.50 eV.", "At a charge of +2, one Al atom nearby moves 1.0 Å away from the site, and then has 2 S at 2.20 Å and 1 Se at 2.32 Å, while one other Al atom moves 0.9 Å away from the site. At a charge of 0, one Ag atom nearby moves 1.3 Å towards the site, and then has 1 Ag at 2.65 Å, 1 Se at 2.70 Å, 2 Al at 2.84 Å and 1 S at 2.94 Å, while one other Ag atom moves 1.2 Å towards the site. At a charge of −1, with one unpaired electron and 73% of the atoms' spin on two Al, two Ag, one Se and one S, one Ag atom nearby moves 1.5 Å towards the site, and then has 2 Al at 2.62 to 2.88 Å, 2 Ag at 2.66 to 3.22 Å, 1 Se at 2.73 Å and 1 S at 3.06 Å, while one other Ag atom moves 1.4 Å towards the site.", "HSE06 often makes so wide a gap too narrow, by a few tenths of an eV or, in the widest, by over 2 eV, so levels may lie further from one edge or both than is given, and one just inside the true gap may be missed."]}, "run_times": {"this_property": ["Our DFT code, r²SCAN single point (8 atoms, 60 k-points): 9 s on 4 vCPUs (AMD EPYC).", "Our DFT code, HSE06 single point with band energies (8 atoms, 60 k-points, bands at 3 k-points): 57 s on 16 vCPUs (AMD EPYC).", "Our DFT code, r²SCAN single point with band energies (8 atoms, 5×5×5 k-mesh, bands at 4 k-points): 13 s on 4 vCPUs (AMD EPYC).", "Our DFT code, r²SCAN DFPT Γ-point phonons, permittivity and Born charges with their ground state (8 atoms, 96 k-points, further k-points of its own for the field's response): 37 s on 16 vCPUs (AMD EPYC).", "pydefect, finite-size charge corrections, 34 runs: 2 to 4 s each on 4 vCPUs, summing to 85 s.", "Its runs, timed or not, include those on the perfect crystal, and the semilocal search for the defect's structures."]}}